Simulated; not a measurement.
{"formula": "Ho5Re2O12", "space_group": "C2/m", "property": "orbital make-up of the electronic states", "method": {"name": "r²SCAN, with Löwdin's projections of the states", "program": "our DFT code", "known_error": "In our tests on 61 crystals, our DFT code and VASP agreed within 0.05 eV on a centre and 1 point on a share nine times in ten, but another choice of orbitals often changes a share by 10 to 60% of itself, and typically moves a centre by 0.1 eV, or by 0.3 for an early metal's d and 0.7 for a metal's p."}, "notes": ["Our DFT code projects the states on free atoms' orbitals, made orthogonal by Löwdin's method, and our own script averages over energy, so counts and shares are approximate.", "A shell's centre is the mean energy of the middle 80% of its filled states, over all its element's atoms, and its marks are the means around their 10% and 90% points. Its count includes its share of the bonds, so a formally empty shell has one too.", "What a shell has below the lowest energy that is counted, as in the 2s bands of N, O and F, is left out, so its count can be short.", "Energies are from the valence-band top, and states are counted down to −12 eV. A shell may have gaps between its marks, so its centre is a mean and needn't be a level. Weight in a distant band can pull a mark far out, and the centre too.", "The shares of the highest filled and the lowest empty state are means over any states that are degenerate with them. Those within 0.3 eV can differ, since a flatter band nearby can outweigh that state.", "The rest of the states lies in shells that aren't named, such as most elements' outer s, or in no orbital, as between the atoms. Most metals' empty p shells aren't projected on, so their neighbours' counts and shares take in part of that weight.", "The d shell of Ho is wide enough to take in part of the neighbours' states, so its weight in the filled states can be too high.", "These states are calculated without spin–orbit coupling, which would split Re 5d, and could mix or swap the make-up of the band edges.", "The remaining notes are on the crystal's structure and ground state.", "Ho is calculated as trivalent, with its 4f electrons held in the core, so their moment and levels are left out. Its PAW file is pslibrary's, regenerated with an added f projector that was set by agreement with VASP.", "The ground state's band edges weren't searched for again with spin–orbit coupling, so its gap with that may be too wide. The ground state's two gaps alone don't show whether spin–orbit coupling has inverted the bands.", "The ground state's values with spin–orbit coupling are our DFT code's without it, plus the changes that VASP finds in r²SCAN, since our DFT code can't add it with our PAW files that hold 4f electrons in the core.", "r²SCAN can choose the wrong magnetic order, or give one to a crystal that really has none."], "caution": "The crystal's structure or ground state is in some doubt; see the notes after the results.", "structure": {"cell": {"a": 12.307, "b": 5.594, "c": 7.457, "beta": 107.94}, "sites": [["Ho", "2a", 0, 0, 0], ["Ho", "4i", 0.3034, 0, 0.1413], ["Ho", "4i", 0.3143, 0, 0.6752], ["Re", "4h", 0, 0.2132, 0.5], ["O", "4i", -0.0013, 0, 0.7066], ["O", "4i", 0.4989, 0, 0.3224], ["O", "8j", 0.154, 0.2521, 0.0736], ["O", "8j", 0.1651, 0.2532, 0.5844]], "relaxed_in": "r²SCAN", "starting_structure": "a measured one from the Crystallography Open Database"}, "values": {"filled_shells": {"Ho 5d": {"electrons_per_atom": 1.2, "centre_eV": -4.6, "lower_mark_eV": -6.9, "upper_mark_eV": -3.0}, "Re 5d": {"electrons_per_atom": 4.5, "centre_eV": -5.15, "lower_mark_eV": -8.0, "upper_mark_eV": -0.4}, "O 2p": {"electrons_per_atom": 4.9, "centre_eV": -4.44, "lower_mark_eV": -7.1, "upper_mark_eV": -2.7}}, "shares_within_0.3_eV_of_the_valence_band_top_percent": {"Re 5d": 62, "O 2p": 33, "Ho 5d": 3, "the rest": 2}, "shares_within_0.3_eV_of_the_conduction_band_bottom_percent": {"Re 5d": 60, "O 2p": 32, "Ho 5d": 6, "the rest": 3}, "shares_of_the_highest_filled_state_percent": {"Re 5d": 63, "O 2p": 33, "Ho 5d": 2, "the rest": 2}, "shares_of_the_lowest_empty_state_percent": {"Re 5d": 59, "O 2p": 29, "Ho 5d": 11, "the rest": 1}, "other_spins_edge_below_the_valence_band_top_eV": 0.3, "other_spins_edge_above_the_conduction_band_bottom_eV": 0.19, "top_and_bottom_have_opposite_spins": false}, "ground_state": {"method": "r²SCAN", "program": "our DFT code", "energy_above_hull_meV_per_atom": 0, "magnetic_order_without_4f_moments": "ferromagnetic", "kind_of_order_is_decided_in_this_method": false}, "notes_on_the_results": {"notes": ["The remaining notes are on the crystal's structure and ground state.", "The magnetic order is undecided, since the lowest states are too close to rank with confidence.", "In r²SCAN, a gap as narrow as this crystal's is often half the real one, or less."]}, "run_times": {"this_property": ["Our DFT code, r²SCAN single point with density of states (19 atoms, 245 k-points, 968-point k-mesh for the density of states, spin-polarised): 1.7 min on 16 vCPUs (AMD EPYC)."]}}